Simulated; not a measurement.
{"formula": "Ca5Ge3H", "space_group": "I4/mcm", "property": "phonon-limited electrical resistivity", "method": {"name": "An attempt at harmonic phonons and their coupling to each spin's electrons by linear response in PBEsol, without spin–orbit coupling, and then at the Boltzmann equation with the spins held as they came out, whose result our own script scales to the converged plasma energies", "program": "dft"}, "notes": ["Magnons and disorder of the spins are left out. They add to the resistivity and mix the two spins' currents, the more so the nearer the ordering temperature is, which isn't calculated here.", "These numbers are for spins that are held in order, which can itself make directions differ. If the real crystal orders only below 300 K, or not at all, then at 300 K its current isn't polarised, and any disordered moments may scatter more than the phonons do.", "It's in PBEsol since we don't run r²SCAN's linear response on magnets."], "caution": "Some of these results are doubtful; see the notes after them.", "values": {"resistivity_300K_microohm_cm": null}, "structure": {"cell": {"a": 7.691, "c": 14.551}, "sites": [["Ca", "4c", 0, 0, 0], ["Ca", "16l", 0.1667, 0.6667, 0.1498], ["Ge", "4a", 0, 0, 0.25], ["Ge", "8h", 0.3839, 0.8839, 0], ["H", "4b", 0, 0.5, 0.25]], "relaxed_in": "r²SCAN", "starting_structure": "a calculated one from the Materials Project"}, "ground_state": {"method": "r²SCAN", "program": "dft", "energy_above_hull_meV_per_atom": 0, "magnetic_order": "ferromagnetic"}, "notes_on_the_results": {"notes": ["No value is given. PBEsol loses or turns 47% of its moments, so the response would be of another state than the ground state's. Either state may be the real one.", "Its moments change by 100% with the smearing and k-points of the linear response, so they are too fragile for it. The run's numbers follow all the same. They may be far off.", "The DFT code relaxed the crystal again in PBEsol, starting from the ground state's magnetic order, where its volume is 2.8% smaller. The moments within its atoms' spheres are 45% below the ground state's, and its net moment is 0.52 μB per formula unit, against the ground state's 0.92. Linear response gave its harmonic phonons and their coupling to each spin's electrons, on a mesh that stands for a supercell 14 Å wide.", "With the spins held as they came out, the Boltzmann equation gives a perfect crystal 279 μΩ cm from phonons at 300 K, as the inverse of its mean conductivity. It is 406 in the plane of a and b, and 172 along c. The mean free path, weighted by the current, is 1.60 nm. That is so short that a real crystal's resistivity would begin to saturate.", "Carriers, in PBEsol: those of each spin have a plasma energy of 1.13 eV and 0.59 states per eV per atom, with λ = 0.56 and λ_tr = 0.62. λ_tr counts each collision by how much it turns the current.", "The two spins conduct alike along every direction, so the current isn't polarised.", "By Drude's formula, the resistivity is scaled from the plasma energies on the Fermi surface's mesh to the converged ones. On half as many points along each axis of that mesh, it differs by up to 5%. For a spin that carries much of the current, the density of states on the mesh for the Fermi surface is 6% above the converged one, so λ is probably about as much too high. The phonons' own mesh wasn't refined. The phonons were calculated directly at none of the wavevectors that would double the primitive cell, so an instability there could be missed.", "The remaining notes are on the crystal's structure and ground state.", "DFT often gives a metal weak moments that the real one lacks, so this one's may not be real."], "on_the_method": {"known_error": "It leaves out magnons and disorder of the spins, and in our tests it gave 0.24 to 0.79 times the measured resistivities of seven magnets that are ordered at 300 K, and Fe's current a polarisation of 21%, against 77% measured in a film (arXiv:2412.20531). Those runs had passed the checks that this one failed."}}, "run_times": {"this_property": ["PBEsol single point (18 atoms, 3×3×3 k-mesh, spin-polarised): 13 s on 4 vCPUs (Intel Xeon 6975P-C).", "PBEsol single point (18 atoms, 245 k-points, spin-polarised): 41 s on 16 vCPUs (Intel Xeon).", "PBEsol relaxation (18 atoms, 5×5×5 k-mesh, spin-polarised, 5 steps): 30 s on 16 vCPUs (Intel Xeon).", "PBEsol DFPT electron–phonon coupling with its ground state and Boltzmann resistivity (18 atoms, 72 k-points, 9-point q-mesh, 1,944-point fine k- and q-mesh, spin-polarised): 11 h on 60 vCPUs (Intel Xeon).", "Together these used 662 vCPU-hours."]}}